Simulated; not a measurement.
{"formula": "ScTaPt4", "space_group": "C2/m", "property": "plasma frequency and Fermi velocity", "method": {"name": "r²SCAN", "program": "The DFT code and BoltzTraP2 26.3.1", "known_error": "In our tests on 28 metals, its plasma frequencies missed the measured ones by 13% in the median and were mostly too high, most of all in the magnets Fe and FeSn, at 1.7 and 2.6 times the measured."}, "notes": ["BoltzTraP2 interpolated the bands from 1528 irreducible k-points. The sums over the Fermi surface are at 300 K, without spin–orbit coupling. The plasma frequency is Drude's, unscreened. All electrons are taken to have one mean free path λ, which isn't calculated. Correlations that make electrons heavier are left out."], "values": {"plasma_frequency_eV": 4.74, "rms_fermi_velocity_1e5_m_per_s": 5.1, "resistivity_times_mean_free_path_1e-16_ohm_m2": 12.2, "lowest_plasma_frequency_eV": 3.28, "highest_plasma_frequency_eV": 6.31, "resistivity_times_mean_free_path_along_best_axis_1e-16_ohm_m2": 7.48, "resistivity_times_mean_free_path_along_worst_axis_1e-16_ohm_m2": 23.9}, "structure": {"cell": {"a": 9.507, "b": 2.896, "c": 7.704, "beta": 113.88}, "sites": [["Sc", "2a", 0, 0, 0], ["Ta", "2c", 0, 0, 0.5], ["Pt", "4i", 0.3362, 0, 0.1734], ["Pt", "4i", 0.3378, 0, 0.6645]], "relaxed_in": "r²SCAN", "starting_structure": "a calculated one from the Alexandria database"}, "ground_state": {"method": "r²SCAN", "program": "dft", "energy_above_hull_meV_per_atom": 104, "magnetic_order": "none"}, "notes_on_the_results": {"notes": ["The plasma frequency is 6.31 eV along b, 4.10 normal to the bc plane and 3.28 along c, with a root mean square of 4.74. On their own k-mesh, these sums have 0.54 states per eV and atom at the Fermi level.", "The resistivity times λ is 7.48 × 10⁻¹⁶ Ω m² along b, 14.1 at 7° from the normal to the bc plane and 23.9 at 7° from c, with a harmonic mean of 12.2."]}, "run_times": {"this_property": ["r²SCAN single point with band energies (6 atoms, 432 k-points, bands at 198 k-points): 26 s on 4 vCPUs (Intel Xeon).", "r²SCAN single point with band energies, 4 runs (6 atoms, 432 k-points): from 6 s (bands at 320 k-points) to 27 s (bands at 1,528 k-points) on 16 vCPUs, summing to 59 s.", "BoltzTraP2, band interpolation and Boltzmann transport, 3 runs (6 atoms, 7 bands): from 5 s (198 irreducible k-points) to 12 s (1,528 irreducible k-points) on 4 vCPUs (AMD EPYC), summing to 25 s.", "Together these used 19 vCPU-minutes."]}}